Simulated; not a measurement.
{"formula": "Ag2CdSiSe2S2", "space_group": "Fmm2", "property": "Raman spectrum", "method": {"name": "harmonic modes at Γ, from force constants, Born charges and Raman tensors by perturbation theory in r²SCAN, with Placzek's formula for a powder's areas at 532 nm and 300 K, off resonance", "program": "The DFT code, with our own scripts for the modes, their symmetries and their areas", "known_error": "In our tests on 40 insulators, half of 110 measured Raman lines were met within 1.4%, and nine in ten within 7%; the line of largest area was the one that is measured strongest in 8 of 10 crystals (whose spectra we took from memory), and no efficiency was set against a measured one."}, "notes": ["Strongest means of largest area. Widths aren't calculated, and a narrow line may stand taller.", "Only a few kinds of bond are examined in naming a mode's motion, so it may also stretch others.", "Stability away from Γ wasn't calculated.", "The remaining notes are on the crystal's structure and ground state.", "r²SCAN puts Cu's and Ag's filled d levels too high, so such a compound's gap is typically 0.6 to 1.1 eV too narrow, and can close."], "caution": "Some of these results are doubtful; see the notes after them.", "structure": {"cell": {"a": 7.944, "b": 8.165, "c": 11.811}, "sites": [["Ag", "8b", 0.25, 0.25, 0], ["Cd", "4a", 0, 0, 0.2357], ["Si", "4a", 0, 0, 0.7329], ["Se", "8c", 0, 0.2212, 0.8516], ["S", "8d", 0.2168, 0, 0.6246]], "relaxed_in": "r²SCAN", "starting_structure": "a calculated one from the Open Quantum Materials Database"}, "values": {"lines_allowed_by_symmetry": 21, "strongest_line_cm-1": 253, "strongest_line_percent_of_area": 25, "strongest_line_efficiency_1e-9_per_cm_per_sr": 1300, "total_efficiency_1e-9_per_cm_per_sr": 4900, "lines": [{"frequency_cm-1": 31, "symmetry": "B2", "area_percent_of_strongest": null, "kinetic_energy_and_motion": "Ag 52%, Cd 26%, Se 19%"}, {"frequency_cm-1": 31, "symmetry": "B1", "area_percent_of_strongest": null, "kinetic_energy_and_motion": "Cd 48%, Ag 34%"}, {"frequency_cm-1": 45, "symmetry": "A2", "area_percent_of_strongest": null, "kinetic_energy_and_motion": "Ag 83%"}, {"frequency_cm-1": 61, "symmetry": "B2", "area_percent_of_strongest": 17, "kinetic_energy_and_motion": "Ag 81%"}, {"frequency_cm-1": 65, "symmetry": "B1", "area_percent_of_strongest": 23, "kinetic_energy_and_motion": "Ag 89%"}, {"frequency_cm-1": 75, "symmetry": "A1", "area_percent_of_strongest": 19, "kinetic_energy_and_motion": "Cd 67%"}, {"frequency_cm-1": 123, "symmetry": "B1", "area_percent_of_strongest": 39, "kinetic_energy_and_motion": "Se 49%, Ag 32%"}, {"frequency_cm-1": 132, "symmetry": "A1", "area_percent_of_strongest": 16, "kinetic_energy_and_motion": "Ag 50%, Se 34%"}, {"frequency_cm-1": 134, "symmetry": "B2", "area_percent_of_strongest": 8, "kinetic_energy_and_motion": "Se 45%, Cd 24%, Ag 18%"}, {"frequency_cm-1": 158, "symmetry": "A2", "area_percent_of_strongest": 4, "kinetic_energy_and_motion": "Se 84%"}, {"frequency_cm-1": 174, "symmetry": "B2", "area_percent_of_strongest": 3, "kinetic_energy_and_motion": "Se 71%, Cd 25%"}, {"frequency_cm-1": 188, "symmetry": "A1", "area_percent_of_strongest": 19, "kinetic_energy_and_motion": "Se 85%"}, {"frequency_cm-1": 190, "symmetry": "B1", "area_percent_of_strongest": 7, "kinetic_energy_and_motion": "S 43%, Si 19%, Se 18%"}, {"frequency_cm-1": 234, "symmetry": "B2", "area_percent_of_strongest": 55, "kinetic_energy_and_motion": "S 78%"}, {"frequency_cm-1": 242, "symmetry": "B1", "area_percent_of_strongest": 12, "kinetic_energy_and_motion": "S 84%"}, {"frequency_cm-1": 253, "symmetry": "A1", "area_percent_of_strongest": 100, "kinetic_energy_and_motion": "S 73%, Se 24%"}, {"frequency_cm-1": 261, "symmetry": "A2", "area_percent_of_strongest": 9, "kinetic_energy_and_motion": "S 91%"}, {"frequency_cm-1": 310, "symmetry": "A1", "area_percent_of_strongest": 59, "kinetic_energy_and_motion": "S 66%, Se 16%, Si 16%"}, {"frequency_cm-1": 386, "symmetry": "B2", "area_percent_of_strongest": "<1", "kinetic_energy_and_motion": "Si 85%; stretches Si–Se"}, {"frequency_cm-1": 467, "symmetry": "A1", "area_percent_of_strongest": 2, "kinetic_energy_and_motion": "Si 64%, S 34%; stretches Si–S"}, {"frequency_cm-1": 468, "symmetry": "B1", "area_percent_of_strongest": "<1", "kinetic_energy_and_motion": "Si 62%, S 38%; stretches Si–S"}], "optical_modes_by_where_symmetry_allows_them": {"Raman": "3A2", "Raman and infrared": "6A1 + 6B1 + 6B2"}, "mean_electronic_permittivity": 6.48}, "ground_state": {"method": "r²SCAN", "program": "dft", "energy_above_hull_meV_per_atom": 38, "magnetic_order": "none"}, "notes_on_the_results": {"notes": ["Its lines under 50 cm⁻¹ aren't counted among the strongest, in the shares or in the efficiencies. They lie close to the laser's own line, and their areas go nearly as the inverse square of an unsure frequency. As calculated, and in percent of the strongest line above 50 cm⁻¹, those areas are 14 at 31, 23 at 31 and 6 at 45 cm⁻¹.", "In the vibration at 253 cm⁻¹, with the largest move of an atom taken as 0.1 Å, the first-order changes of length include +0.05 Å for Si–Se (2.29 Å long), −0.05 Å for Ag–S (2.53 Å long), +0.09 Å for Cd–S (2.60 Å long) and −0.02 Å for Ag–Se (2.66 Å long).", "With a least direct gap of only 1.13 eV in r²SCAN, the Raman strengths are rough, and in our test a gap of 1.2 eV gave ZnO the wrong strongest line. They grow fast as a gap narrows, so any error in the gap shows in them, and a laser of 2.33 eV that is near the real gap, or above it, gives other strengths, by resonance.", "Polar modes are given at their transverse frequencies, with only the Raman area that is scattered within about 15 cm⁻¹ of those. Their longitudinal and oblique waves scatter at other frequencies, up to 498 cm⁻¹, and are left out of the lines, the total and the shares."]}, "run_times": {"this_property": ["r²SCAN DFPT Γ-point phonons, permittivity and Born charges with their ground state (8 atoms, 128 k-points, 432-point k-mesh for the density and further k-points of its own for the field's response): 88 s on 16 vCPUs (AMD EPYC).", "r²SCAN DFPT Raman tensors and χ⁽²⁾ with their ground state (8 atoms, 4×4×4 k-mesh, 10×10×10 k-mesh for the density and further k-points of its own for the field's response): 9.6 min on 16 vCPUs (AMD EPYC).", "Together these used 3.0 vCPU-hours."]}}